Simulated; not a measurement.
{"formula": "SrMg3In", "space_group": "P2_1/m", "property": "plasma frequency and Fermi velocity", "method": {"name": "r²SCAN", "program": "The DFT code and BoltzTraP2 26.3.1", "known_error": "In our tests on 28 metals, its plasma frequencies missed the measured ones by 13% in the median and were mostly too high, most of all in the magnets Fe and FeSn, at 1.7 and 2.6 times the measured."}, "notes": ["BoltzTraP2 interpolated the bands from 1513 irreducible k-points. The sums over the Fermi surface are at 300 K, without spin–orbit coupling. The plasma frequency is Drude's, unscreened. All electrons are taken to have one mean free path λ, which isn't calculated. Correlations that make electrons heavier are left out."], "structure": {"cell": {"a": 7.782, "b": 4.713, "c": 8.125, "beta": 106.49}, "sites": [["Sr", "2e", 0.1944, 0.25, 0.1778], ["Mg", "2e", 0.0831, 0.25, 0.6369], ["Mg", "2e", 0.6642, 0.25, 0.477], ["Mg", "2e", 0.6731, 0.25, 0.1108], ["In", "2e", 0.4742, 0.25, 0.7443]], "relaxed_in": "r²SCAN", "starting_structure": "a calculated one from the Alexandria database"}, "values": {"plasma_frequency_eV": 3.55, "rms_fermi_velocity_1e5_m_per_s": 5.44, "resistivity_times_mean_free_path_1e-16_ohm_m2": 23.1, "lowest_plasma_frequency_eV": 2.89, "highest_plasma_frequency_eV": 4.39, "resistivity_times_mean_free_path_along_best_axis_1e-16_ohm_m2": 16.9, "resistivity_times_mean_free_path_along_worst_axis_1e-16_ohm_m2": 30.5}, "ground_state": {"method": "r²SCAN", "program": "dft", "energy_above_hull_meV_per_atom": 61, "magnetic_order": "none"}, "notes_on_the_results": {"notes": ["The plasma frequency is 4.39 eV along b, 3.20 at 4° from the normal to the ab plane and 2.89 at 4° from a, with a root mean square of 3.55. On their own k-mesh, these sums have 0.47 states per eV and atom at the Fermi level.", "The resistivity times λ is 16.9 × 10⁻¹⁶ Ω m² along b, 26.1 normal to the ab plane and 30.5 along a, with a harmonic mean of 23.1."]}, "run_times": {"this_property": ["r²SCAN single point with band energies, 7 runs (10 atoms, 150 k-points): from 7 s (bands at 78 k-points) to 48 s (bands at 1,513 k-points) on 16 vCPUs (AMD EPYC), summing to 2.5 min.", "BoltzTraP2, band interpolation and Boltzmann transport, 4 runs (10 atoms, 7 bands): from 5 s (78 irreducible k-points) to 10 s (1,513 irreducible k-points) on 4 vCPUs (Intel Xeon), summing to 26 s.", "Together these used 42 vCPU-minutes."]}}